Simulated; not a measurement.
{"formula": "YCuW2O8", "space_group": "P-1", "property": "point defect", "of": {"defect": "Nb on W's site"}, "method": {"name": "r²SCAN supercell at one k-point, searched from several starting structures in PBEsol, relaxed in VASP, given its energies by single points in our DFT code, corrected for its size, and set against HSE06's band edges", "program": "VASP 6.6.1 for the supercells' structures, with our DFT code for their energies, our DFT code for the band edges and the permittivity, and pydefect 0.10.1 for the correction", "known_error": "Twenty-four acceptors' levels were 0.26 eV from measured ones on average, and mostly too deep, and localised holes were up to 0.8 eV too deep; formation energies were 0.5 eV off for Schottky and Frenkel pairs, nearly all in halides, and a like calculation of neutral oxygen vacancies was 0.8 eV off. All those tests but the oxygen vacancies' had VASP's energies for the supercells, and not our DFT code's. The cells weren't relaxed again in our DFT code, which would usually change the energies only slightly. A capture's relaxation and emission peak are more sensitive to that."}, "notes": ["Charges from +1 to −1 were calculated, in a supercell of 72 atoms whose images lie 10.0 Å apart. There, at one mean-value k-point, away from Γ, VASP relaxed ten defect structures with PBEsol, and then, with r²SCAN, the best at each charge that the defect held. A relaxation stops, often at its first step in the second functional, once it is predicted to gain under 4 meV more in the first or 8 meV in the second, and that gain is counted. One that runs out of steps may have up to 50 meV left. The size correction (after Kumagai and Oba) uses a static permittivity of 12 to 23 by axis.", "Where Nb has a partly filled d or f shell, its levels are less sure, since r²SCAN misplaces such a shell.", "Only the nearest neighbours are listed, so longer bonds may be left out.", "The remaining notes are on the crystal's structure and ground state.", "A real form can lie above another if it is made at high pressure or temperature. DFT can also misrank two forms, as r²SCAN puts rutile above anatase, and hcp Co above bcc.", "r²SCAN binds monovalent Cu in oxides too weakly against divalent Cu and the metal, by about 0.1 eV for each Cu atom in our test against measurement. So it makes Cu₂O unstable against CuO and Cu, though the real one is stable.", "r²SCAN puts Cu's and Ag's filled d levels too high, so such a compound's gap is typically 0.8 to 1.5 eV too narrow, and can close."], "caution": "Some of these results are doubtful; see the notes after them.", "structure": {"cell": {"a": 4.999, "b": 6.013, "c": 6.038, "alpha": 109.62, "beta": 91.91, "gamma": 113.13}, "sites": [["Y", "1a", 0, 0, 0], ["Cu", "1f", 0.5, 0, 0.5], ["W", "2i", 0.2439, 0.4799, 0.6714], ["O", "2i", 0.007, 0.255, 0.7868], ["O", "2i", 0.0323, 0.6935, 0.6685], ["O", "2i", 0.457, 0.2958, 0.5242], ["O", "2i", 0.4906, 0.2662, 0.0717]], "relaxed_in": "r²SCAN", "starting_structure": "a calculated one from the Materials Project"}, "values": {"host_band_gap_eV": 2.36, "stable_charges": [0, -1], "further_charges_may_be_stable": true, "transition_levels": [{"charges": "0/-1", "above_valence_band_eV": 0.71, "below_conduction_band_eV": 1.66, "kind": "hole localised at the defect"}], "formation_energy_with_fermi_level_at_valence_band_top_eV": {"0": 0.39, "-1": 1.1}, "formation_energy_with_fermi_level_in_mid_gap_eV": -0.08, "growth_for_these_energies": {"favours_the_defect": "most", "chemical_potentials_from_elements_at_0_K_eV": {"Nb": -6.45, "W": -4.63}, "in_equilibrium_with": ["the phases into which the crystal would decompose, in its place", "elemental Cu", "solid CuO from the Materials Project", "solid WO₃ from the Materials Project", "solid Y₅CuW₈O₃₂ (structure by analogy)", "solid YNbO₄ from the Materials Project"]}, "unpaired_electrons": {"0": 1, "-1": 0}, "capture_of_a_carrier": {"charge_before": 0, "captures": "electron", "zero_phonon_line_eV": 1.65, "relaxation_energy_eV": 0.39, "mean_phonon_energy_meV": 65, "huang_rhys_factor": 6.0, "classical_barrier_to_nonradiative_capture_eV": 1.02, "emission_peak_if_radiative_eV": 1.26, "emission_width_at_300_K_eV": 0.41}}, "ground_state": {"method": "r²SCAN", "program": "our DFT code", "energy_above_hull_meV_per_atom": 21, "magnetic_order": "none"}, "notes_on_the_results": {"notes": ["Aligned by the mean electrostatic potential, HSE06's valence-band top lies 0.74 eV below r²SCAN's, and its conduction-band bottom 0.34 eV above r²SCAN's, whose gap is 1.28 eV with the supercell's settings. These values leave out spin–orbit coupling, which narrows the ground state's gap by 0.03 eV. Unless it is said below, a deep level stays put while those edges move, so its depth changes by that edge's shift.", "The formation energies and levels are from single points in our DFT code with r²SCAN, at the same k-point, on the structures that VASP relaxed: the perfect cell's and the defect's at charges of +1, 0 and −1, and also as the trapped hole distorts it. The elements' energies are our DFT code's too, as the chemical potentials are. The structures, the spins, the orbitals that decide which states count and the relaxation that follows a capture are VASP's. So are r²SCAN's own gap and band edges above, and the energy by which the perfect crystal traps a carrier, which therefore compares only roughly with the energies here.", "At the level (0/−1) the hole is localised on a single Cu (one with 3 O neighbours). Its energy is taken from the orbital that it empties, in the distorted cell with that orbital filled, since r²SCAN would spread it out, and moves with the valence-band top from r²SCAN to HSE06. It isn't known whether the defect can turn positive, since no starting structure put a second hole into the first one's distortion.", "At a charge of −1, it has 5 O at 1.85 to 2.22 Å, where W had 5 O at 1.77 to 2.11 Å. At a charge of 0 the defect has the localised hole. 73% of its orbital is on one Cu. The Cu's 3 bonds to O, of 1.88 to 2.03 Å, change by between −0.04 and +0.01 Å.", "These energies put the crystal 21 meV per atom above its competing phases of other formulas, which is within the functional's error, so it is taken as level with them, which narrows the chemical potentials' range or fixes them.", "At a charge of 0 the defect can capture an electron from the conduction-band bottom, which frees 1.65 eV. The atoms then move, by 1.8 amu^½ Å in mass-weighted distance, and give 0.39 eV to phonons, so the emission peaks at 1.26 eV. Of that relaxation, 0.23 eV is the correction for the cell's size, mostly for the ions' polarisation beyond it. The motion and its forces are only those within the cell. By the forces that set off that motion, the phonons' mean energy is 65 meV, and so the Huang–Rhys factor is 6.0. That makes the band 0.38 eV wide at half its height in the cold, and 0.41 eV at 300 K. The two states' parabolas cross 1.0 eV up, which is the classical barrier to capture without light. Any error in HSE06's gap passes into these energies. Stiff modes rule the phonons' mean energy, so the Huang–Rhys factor is a lower bound. This isn't the light of a transition within Nb's own d or f shells, which wasn't calculated. The electron is taken from its band's edge, though by this method it first traps itself in this crystal, by 0.24 eV, which would lower the zero-phonon line by as much. In our tests in GaN, this method's emission peaks were 0.15 to 0.9 eV too low.", "By this method a hole also traps itself in the perfect crystal, by 0.26 eV, so no more than the rest of its depth binds it to the defect.", "With the Fermi level at the valence-band top, the formation energy is 4.18 eV at a charge of +1. By these runs that charge is never stable, and in a larger cell the defect may not keep it.", "O₂ is taken as no richer than at 1000 K and 1 bar, and all else is at 0 K. With the Fermi level less than 1.26 eV below the conduction-band bottom its energy is below zero, so it would form until it had pushed the Fermi level back.", "The remaining notes are on the crystal's structure and ground state.", "Another structure of this formula, a measured one (COD 2002699) in space group P2/c, lies 6 meV per atom below the crystal."]}, "run_times": {"this_property": ["Our DFT code, r²SCAN single point (12 atoms, 64 k-points): 11 s on 4 vCPUs (Intel Xeon).", "Our DFT code, HSE06 single point with band energies (12 atoms, 120 k-points, bands at 4 k-points): 2.4 min on 16 vCPUs (Intel Xeon).", "Our DFT code, r²SCAN single point with band energies (12 atoms, 150 k-points, bands at 4 k-points): 19 s on 4 vCPUs (Intel Xeon).", "Our DFT code, r²SCAN DFPT Γ-point phonons, permittivity and Born charges with their ground state (12 atoms, 120 k-points, further k-points of its own for the field's response): 53 s on 16 vCPUs (AMD EPYC).", "pydefect, finite-size charge corrections, 17 runs: 2 to 4 s each on 4 vCPUs, summing to 38 s.", "Our DFT code, r²SCAN single point, 5 runs (72 atoms, 1 k-point): from 19 s to 2.4 min (spin-polarised) on 4 vCPUs (Intel Xeon), summing to 5.7 min.", "Our DFT code, r²SCAN single point with band energies (12 atoms, 150 k-points, bands at 16 k-points): 35 s on 4 vCPUs (Intel Xeon).", "Its runs, timed or not, include those on the perfect crystal, and any on an element, but not those behind its hull of competing phases."]}}